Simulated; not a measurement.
{"formula": "ZrNbAu2Ge4", "space_group": "P4mm", "property": "optical response and colour of a metal", "method": {"name": "r²SCAN", "program": "dft", "known_error": "In our tests on 21 metals, its reflectance near 633 nm missed the measured one by 4 percentage points in the median, but by 19 to 28 in copper, TiN and AuAl₂, and in an earlier test by 38 in VN."}, "notes": ["The spectrum is that of independent particles, without local fields or spin–orbit coupling. The free electrons' damping isn't calculated, but taken as 0.1 eV. The transitions between bands are smeared by 0.1 eV, and their lifetimes, which would smooth peaks and dips, are left out.", "A reflectance is a flat surface's at normal incidence, and the colour is that of its mirror reflection in daylight. They and ε are means over polarisations. The film is free-standing and has that mean ε, and the sunlight is AM1.5G. The sphere is far smaller than the wavelength, and a value for a range is a mean over photon energy.", "r²SCAN puts the filled d bands of Au too high, so any transitions from them begin too low, in a true metal by some tenths of an eV.", "The lowest plasmon is taken as the first energy at which ε₁ rises through zero with an ε₂ under 2, or under 5 if that zero is sharp. The strongest peak of energy loss can lie far higher. Over 8 eV ε₁ often grazes zero, so the plasmon can be many eV wide, and another zero could have counted. Its energy hasn't been tested against measurement."], "values": {"unscreened_plasma_energy_of_free_electrons_eV": 3.05, "least_unscreened_plasma_energy_over_polarisations_eV": 2.16, "polarisation_of_plasmon_and_onset": "across c", "lowest_plasmon_eV": 16.79, "interband_onset_eV": null, "reflectance_percent": {"450 nm": 55, "550 nm": 59, "633 nm": 60, "650 nm": 60}, "permittivity_at_633_nm": {"ε1": 4.2, "ε2": 32}, "interband_ε2": {"0.5 eV": 27, "0.75 eV": 35, "1 eV": 40, "1.25 eV": 44, "1.5 eV": 37, "2 eV": 33, "3 eV": 18, "5 eV": 12}, "colour_CIELAB": {"L*": 81, "a*": 0, "b*": 4, "C*": 4}, "sunlight_absorbed_by_an_opaque_piece_percent": 41, "daylight_through_a_10_nm_film_percent": 15, "width_of_hyperbolic_range_eV": 0.0, "absorption_of_a_small_sphere_in_water_um2_per_um3": {"400 to 700 nm": 11, "700 to 1350 nm": 3.0}, "mean_interband_ε2_from_800_to_2500_nm": 37}, "structure": {"cell": {"a": 3.827, "c": 9.604}, "sites": [["Zr", "1a", 0, 0, 0], ["Nb", "1b", 0.5, 0.5, 0.4372], ["Au", "2c", 0.5, 0, 0.7175], ["Ge", "1a", 0, 0, 0.5114], ["Ge", "1b", 0.5, 0.5, 0.9256], ["Ge", "2c", 0.5, 0, 0.2264]], "relaxed_in": "r²SCAN", "starting_structure": "a calculated one from the Open Quantum Materials Database"}, "ground_state": {"method": "r²SCAN", "program": "dft", "energy_above_hull_meV_per_atom": 109, "magnetic_order": "none"}, "notes_on_the_results": {"notes": ["The free electrons' plasma energy is 3.05 eV (3.4 across c and 2.2 along c). The plasmon is given for light polarised across c, where the crystal conducts best. That polarisation's ε₁ first rises through zero at 0.50 eV, but with an ε₂ of 37 that is too damped to count as a plasmon. The lowest zero that is sharp, or has little loss, is the plasmon at 16.79 eV.", "Up to 8 eV, the mean ε₂ of the transitions between bands has a local peak of 45 at 1.2 eV. For light polarised across c, the ε₂ of the transitions between bands is already over 1 at 0.3 eV, the lowest energy that is looked at, so no onset is given. A clear window, in which it stays under 1 just above the plasmon, is looked for only where the plasmon lies under 5 eV.", "The absorption of a small sphere of it in water has no strong, clear peak between 0.5 and 5 eV, but rises to 46 μm² per μm³ by 5 eV. The sphere's plasmon needs ε₁ near −3.5 and a small ε₂.", "From 2.74 eV to 3.22 eV, ε₁ is negative for one polarisation and positive for another, and that is the widest of several such stretches. But to count as hyperbolic it has to be larger in size than ε₂ in both, and no such range is 0.05 eV wide. Within that stretch it comes nearest at 2.87 eV, where ε is −2.7 + 19i across c and 2.6 + 17i along c."]}, "run_times": {"this_property": ["r²SCAN single point with independent-particle optics (8 atoms, 384 k-points, 192-point k-mesh for the optics, 112 bands, k·p interpolation between the k-points): 2.4 min on 4 vCPUs (Intel Xeon)."]}}